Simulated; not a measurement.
{"formula": "Mg2In2Sn", "space_group": "C2/c", "property": "Bader charges", "method": {"name": "r²SCAN, with Bader's analysis of the density", "program": "our DFT code", "known_error": "In our tests on over 100 crystals, our DFT code's and VASP's mean charges of an element differed by 0.01 e in the median, and by about 0.3 e at most, in perchlorates, where our DFT code's match a calculation with all the electrons."}, "notes": ["A Bader charge is not an oxidation state: in a salt it's usually smaller, and in an alloy it also counts how the atoms share the space.", "Our own script averages the atoms' charges, and gives any maximum of the density on a bond between two like atoms of a non-metal or metalloid to those atoms.", "Electrons between the atoms, as in an electride, count as an atom's unless the density has a maximum there.", "The values leave out spin–orbit coupling."], "values": {"mean_charges_e": {"Mg": 1.47, "In": -0.66, "Sn": -1.63}, "mean_basin_volumes_Å3": {"Mg": 7.6, "In": 35.0, "Sn": 41.9}}, "structure": {"cell": {"a": 14.506, "b": 5.104, "c": 8.071, "beta": 121.78}, "sites": [["Mg", "8f", 0.0789, 0.1887, 0.1678], ["In", "8f", 0.1822, 0.3101, 0.6099], ["Sn", "4e", 0, 0.6891, 0.25]], "relaxed_in": "r²SCAN", "starting_structure": "a calculated one from the Alexandria database"}, "ground_state": {"method": "r²SCAN", "program": "our DFT code", "energy_above_hull_meV_per_atom": 111, "magnetic_order": "none"}, "run_times": {"this_property": ["Our DFT code, r²SCAN single point with Bader charges (10 atoms, 360 k-points): 16 s on 16 vCPUs (AMD EPYC)."]}}